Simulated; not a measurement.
{"property": "capture of carriers at a defect's level", "host": "α-Al₂O₃", "formula": "Al2O3", "space_group": "R-3c", "defect": "Ge on a site of Al next to an interstitial O", "symbol": "Ge_Al–O_i", "level": "(+1/0)", "series": ["Capture at the levels of Ge_Al–O_i in α-Al₂O₃", "Capture at the (+1/0) level of Ge_Al in α-Al₂O₃, alone and with a neighbouring defect", "Capture at the (+1/0) level of O_i in α-Al₂O₃, alone and with a neighbouring defect"], "method": "Every value is calculated by DFT, and not measured, in our plane-wave PAW DFT code. Each is under its method's name: the screened hybrid HSE06; DD-r²SCAN, which is r²SCAN with a share of 1/ε∞ = 0.322 of unscreened exact exchange; the middle-range hybrid HISS; or plain r²SCAN, whose gap is too narrow. The cell has 190 sites, on r²SCAN's lattice, with one mean-value k-point and smooth cutoffs centred on 510 eV (HSE06 and HISS) and 540 eV (DD-r²SCAN and r²SCAN). Each charge's start came from a search of many sites, shapes and spins in r²SCAN and HSE06, on an earlier build. HSE06 relaxed those starts. To find two states that a downhill path joins, one charge's structure is then given the other charge and relaxed. Each method relaxed both states at those spins, and followed each along the line through the minima, with closed shells kept unpolarised. Lower electronic states were searched for at both minima's structures, and not at the other points. The points take a looser SCF tolerance than the default, which moved a test's energy by under 0.2 meV. Where the carrier leaves its orbital on the defect, the difference of the two curves is extended as a straight line. Levels have Kumagai and Oba's correction (Phys. Rev. B 89, 195205), and count from that method's own band edges. The ions beyond the cell are added, as a second vibration that a point charge displaces, to the relaxation energies, Huang–Rhys factors, light, barriers and cross-sections. Cross-sections follow Alkauskas, Yan and Van de Walle (Phys. Rev. B 90, 075202), on each method's anharmonic curves. All take HSE06's electron–phonon coupling with the bands within 26 meV of the edge, uncorrected for the cell's charge, and a point charge's Sommerfeld factor at HSE06's harmonic mean mass. That analysis is by our own code. There is no spin–orbit coupling, dispersion term, vibrational entropy or narrowing of the gap by vibrations.", "lab_check": {"result": "This kind missed most of the marks that were set before it was compared with measurements. Only its levels passed. The figures are HSE06's, mostly for Si, Ge and GaN, and no gate oxide or silicon nitride was checked.", "levels": "Passed in HSE06 and DD-r²SCAN, and missed in the other two. 55 of 57 were found, and missed by 0.13 eV on average (10% of the gap), and by up to 0.67. DD-r²SCAN's missed by 0.13, HISS's by 0.18 and r²SCAN's by 0.28. Differences within a host missed by 0.14 eV, which is 90% of their mean size, though those over 0.2 eV had the right sign in 93% of pairs. The only three in oxides (Ga₂O₃ and ZnO) were all about 0.4 eV too shallow (34 to 71% of their depth). HSE06's gaps of GaN and AlN are 8% too narrow, and the other hybrids' 5 to 16% too wide. Oxides' gaps may be further off.", "relaxation_energies": "Missed. 20 were too large by 0.17 eV on average (53% of the measured mean), as an offset and not a factor, and the other hybrids' were larger still. In GaN about 0.07 eV of that comes from how the measured ones are defined. Changes within a host were good to 28%, and those over 0.1 eV had the right sign in 96% of pairs. Ten phonon energies were 37% too low, largely as they leave out the ions beyond the cell.", "light": "Missed. All 16 energies were too low, by 0.45 eV on average (17%; DD-r²SCAN's missed by 12% and HISS's by 11%) and by up to 1.3 in ZnO, though changes over 0.2 eV within a host all had the right sign. Ten widths in GaN were within 11% on average, but their order was unreliable.", "cross_sections": "Missed badly. 30 of 44 got a value. The 16 that release under three times their relaxation energy were off by a median factor of 10, and by up to 10⁵. The other 14 were off by a median factor of about 6,000, and by up to 10¹⁰ or more, nearly all too low, as were all 7 at attractive centres.", "barriers": "Missed. The cross-sections' own had a value for only 11, which missed by 0.02 eV on average, or as much as their size. Of the 16 classical barriers on the curves, 8 were under 0.1 eV, and the rest were 0.12 to 2.3 eV. So a high barrier or a small cross-section here doesn't show that the real capture is slow."}, "known_error": "A random sample, of 69 levels of 25 defects, was repeated in HSE06 in a cell about twice as large, at one k-point. In gaps over 2 eV the levels moved by 0.3% of the gap on average, the relaxation energies by 1.5% of their mean and the barriers by 5% of theirs. In narrower gaps those were 1.3%, 7% and 27%, the last mostly in a few cases. Cross-sections typically moved under twofold, but at worst by over 10⁵ (in Ge). By the later, fuller set of those repeats, about one in nine distances between the minima, and one in seven Huang–Rhys factors, moved by 10% or more. Searching 26 crossings in all coordinates changed their barriers by about 20% of their mean, and lowered 5 by over 0.1 eV. In a small cell, VASP's HSE06 repeated 172 sums of the two relaxation energies to 0.3% of their mean in the wider gaps, and to 0.5% in the narrower. In one more it ended in another electronic state, and was 55% higher. A barrier that rests on an extended curve is rough. Searching 61 defects again, with three times the random moves, found a lower state at 7 of their 183 stable charges (4%).", "definitions": "Q is the mass-weighted distance along the straight line from the higher charge's minimum (x = 0) to the lower's (x = 1). A charge's relaxation energy is its energy at the other's structure above its own minimum. Its phonon energy is from the cell's curvature along Q about that minimum, and its Huang–Rhys factor counts the phonons in its relaxation. A barrier on the curves is the least classical energy at which the two states meet, with the carrier at its band's edge. Tunnelling or a crossing off the line can make a real activation energy far lower, and a repulsive centre's field adds to it. Marcus's is (released − λ)²/4λ, for the mean relaxation energy λ, where the two are within twofold. A capture is inverted if it releases more than the final charge's relaxation energy. Light's energies are vertical ones, between the level and that band's edge. They're given where they lie in the gap and both charges keep the carrier on the defect, and don't show that it glows. A width is at half height, for a Gaussian. It takes one vibration along the line for all those in the cell, and so is narrower than they would give wherever soft and stiff ones both take part. A cross-section is for direct capture by many phonons alone, into one final structure, and is the coefficient over √(3kT/m), with the density-of-states mass. It leaves out capture through excited or hydrogen-like states, other vibrations, Auger capture and light, so a real one can be far larger. The carrier is taken to be in its band, though many oxides trap holes by themselves. A host's atom between the sites, with an empty site beside it, has sometimes just swung aside by about 1 Å, with its bonds whole. A small v is a vacancy.", "notes_with_values_in_HSE06_unless_they_name_another_method": ["Some of these results are doubtful; see the notes after them."], "band_gap_eV": {"HSE06": 8.11, "DD-r²SCAN": 10.15, "HISS": 9.45, "r²SCAN": 7.15}, "level_above_valence_band_eV": {"HSE06": 4.11, "DD-r²SCAN": 5.13, "HISS": 4.84, "r²SCAN": 3.12}, "distance_between_the_minima_u½Å": {"HSE06": 2.69, "DD-r²SCAN": 2.72, "HISS": 2.75, "r²SCAN": 2.64}, "longest_move_of_an_atom_Å": {"HSE06": 0.33, "DD-r²SCAN": 0.32, "HISS": 0.33, "r²SCAN": 0.32}, "part_of_each_relaxation_energy_from_ions_beyond_the_cell_eV": 0.39, "states": [{"charge": 1, "net_spin_μB": 0, "structure_in_HSE06": "One Ge lies on a 6-fold site of Al, with 6 O at 1.80 to 2.00 Å. One O lies 0.74 Å from a 4-fold site of O, with 1 O at 1.42 Å and 2 Al at 1.86 to 1.94 Å. Those two atoms are 2.56 Å apart.", "relaxation_energy_eV": {"HSE06": 3.08, "DD-r²SCAN": 3.39, "HISS": 3.51, "r²SCAN": 2.62}, "phonon_energy_meV": {"HSE06": 65, "DD-r²SCAN": 66, "HISS": 67, "r²SCAN": 61}, "Huang_Rhys_factor": {"HSE06": 45.0, "DD-r²SCAN": 49.0, "HISS": 50.0, "r²SCAN": 40.0}}, {"charge": 0, "net_spin_μB": 1, "structure_in_HSE06": "One Ge lies on a 6-fold site of Al, with 6 O at 1.83 to 2.03 Å. One O lies 0.95 Å from a 4-fold site of O, with 1 Ge at 1.84 Å, 3 O at 1.85 to 2.32 Å and 2 Al at 1.89 to 2.02 Å. Those two atoms are 1.84 Å apart.", "relaxation_energy_eV": {"HSE06": 3.59, "DD-r²SCAN": 4.05, "HISS": 3.92, "r²SCAN": 3.62}, "phonon_energy_meV": {"HSE06": 66, "DD-r²SCAN": 68, "HISS": 68, "r²SCAN": 64}, "Huang_Rhys_factor": {"HSE06": 52.0, "DD-r²SCAN": 58.0, "HISS": 56.0, "r²SCAN": 54.0}}], "electron_capture": {"reaction": "Ge_Al–O_i(+1) + e⁻ → Ge_Al–O_i(0)", "centre": "attractive", "energy_released_eV": {"HSE06": 4.01, "DD-r²SCAN": 5.02, "HISS": 4.6, "r²SCAN": 4.04}, "barrier_rests_on_an_extended_curve_in": "HSE06, DD-r²SCAN, HISS and r²SCAN", "barrier_on_the_curves_eV": {"HSE06": 0.02, "DD-r²SCAN": 0.0, "HISS": 0.01, "r²SCAN": 0.0}, "Marcus's_barrier_eV": {"HSE06": 0.03, "DD-r²SCAN": 0.11, "HISS": 0.05, "r²SCAN": 0.07}, "emitted_light_eV": {"HSE06": 0.42, "DD-r²SCAN": 0.97, "HISS": 0.68, "r²SCAN": 0.41}, "absorbed_light_that_frees_the_carrier_eV": {"HSE06": 7.09, "DD-r²SCAN": 8.41, "HISS": 8.11, "r²SCAN": 6.65}, "doubts_on_the_cross_section": "An attractive centre often captures much faster through its hydrogen-like states.", "direct_multiphonon_cross_section_at_300_K_cm²": {"HSE06": 4.2e-15, "DD-r²SCAN": 7.8e-15, "HISS": 5.4e-15, "r²SCAN": 7.4e-15}, "its_range_among_the_hybrids_in_decades": 0.3, "in_HSE06": {"coupling_eV_per_u½Å": 0.015, "coupling_taken_at": "Ge_Al–O_i(0)", "Sommerfeld_factor_at_300_K": 10.0, "coefficient_at_300_K_cm³_per_s": 8e-08, "cross_section_cm²": {"150 K": 8.5e-15, "450 K": 2.8e-15}, "its_activation_energy_near_300_K_eV": -0.03}}, "hole_capture": {"reaction": "Ge_Al–O_i(0) + h⁺ → Ge_Al–O_i(+1)", "centre": "neutral", "energy_released_eV": {"HSE06": 4.11, "DD-r²SCAN": 5.13, "HISS": 4.84, "r²SCAN": 3.12}, "barrier_on_the_curves_eV": {"r²SCAN": 0.05}, "Marcus's_barrier_eV": {"HSE06": 0.04, "DD-r²SCAN": 0.13, "HISS": 0.09, "r²SCAN": 0.0}, "emitted_light_eV": {"HSE06": 1.02, "DD-r²SCAN": 1.74, "HISS": 1.34, "r²SCAN": 0.5}, "its_width_at_0_K_eV": {"DD-r²SCAN": 0.91, "HISS": 0.92}, "absorbed_light_that_frees_the_carrier_eV": {"HSE06": 7.7, "DD-r²SCAN": 9.17, "HISS": 8.77, "r²SCAN": 6.74}, "doubts_on_the_cross_section": "In HSE06 and r²SCAN the curves cross close to the minimum at which the coupling was taken, where a coupling that is linear in the move vanishes, so the cross-section may be off tenfold or more, mostly by being too small.", "direct_multiphonon_cross_section_at_300_K_cm²": {"HSE06": 2.6e-18, "DD-r²SCAN": 3.8e-20, "HISS": 7.6e-19, "r²SCAN": 1.3e-17}, "its_range_among_the_hybrids_in_decades": 1.8, "in_HSE06": {"coupling_eV_per_u½Å": 0.015, "coupling_taken_at": "Ge_Al–O_i(0)", "Sommerfeld_factor_at_300_K": 1.0, "coefficient_at_300_K_cm³_per_s": 2.1e-11, "cross_section_cm²": {"150 K": 2.6e-18, "450 K": 3.4e-18}, "its_activation_energy_near_300_K_eV": 0.01}}, "agreement_between_methods": {"the_level_lies": {"in the gap's upper half": "HSE06, DD-r²SCAN and HISS", "in the gap's lower half": "r²SCAN"}, "the_lower_barrier_on_the_curves_is": {"the electron's": "HSE06, DD-r²SCAN, HISS and r²SCAN"}, "the_electron's_capture_is": {"inverted": "HSE06, DD-r²SCAN, HISS and r²SCAN"}, "the_hole's_capture_is": {"inverted": "HSE06, DD-r²SCAN, HISS and r²SCAN"}, "range_of_λ_among_the_hybrids_as_percent_of_its_mean": 11}, "atoms_in_HSE06": {"orbital_that_takes_the_carrier": "By Löwdin's projections at x = 0.5 and one k-point, which can make like atoms differ, it has 46% on O1 (mostly p) and 43% on O2 (mostly p), and 0% on the half of the atoms that is furthest from the defect.", "bonds_and_near_distances_that_change_most_Å_from_+1_to_0": ["O2–O1 1.421 → 1.850", "Al3–O1 2.274 → 2.010", "Al1–O2 2.262 → 2.024", "O11–Al3 1.867 → 2.027", "Al1–O10 1.869 → 2.022", "Al1–O9 2.049 → 2.145"], "columns": "atom | place at x = 0, in Å from the defect's middle | move to x = 1, in Å | moments at x = 0 and 1, in μB | Bader charges likewise", "nearest_atoms": ["O1 | -0.82 0.31 0.93 | -0.07 -0.01 0.27 | 0.00 0.47 | -0.88 -1.28", "Ge1 | 0.82 -0.31 -0.93 | -0.05 -0.01 0.00 | 0.00 0.00 | 2.58 2.58", "O2 | -0.80 -0.77 0.01 | -0.10 -0.01 -0.31 | 0.00 0.40 | -0.84 -1.22", "O3 | 2.43 -0.17 -1.72 | -0.02 0.00 0.01 | 0.00 0.00 | -1.56 -1.57", "O4 | -0.14 1.10 -1.65 | 0.01 0.02 -0.04 | 0.00 0.00 | -1.56 -1.57", "Al1 | -1.70 1.27 -0.39 | 0.08 -0.16 0.09 | 0.00 0.01 | 2.59 2.60", "O5 | 0.08 -1.77 -1.80 | 0.07 -0.04 -0.10 | 0.00 0.03 | -1.57 -1.58", "O6 | 1.48 -1.51 0.43 | -0.03 0.00 0.00 | 0.00 0.00 | -1.60 -1.60", "Al2 | 0.78 -0.19 1.91 | -0.03 0.01 0.01 | 0.00 0.01 | 2.59 2.58", "O7 | 1.49 0.98 0.45 | -0.02 0.01 0.01 | 0.00 0.00 | -1.60 -1.62", "O8 | 0.07 1.30 2.73 | 0.06 0.03 0.08 | 0.00 0.04 | -1.71 -1.70", "Al3 | -1.68 -1.76 1.34 | 0.09 0.17 -0.08 | 0.00 0.01 | 2.59 2.60", "O9 | -2.39 -0.09 -1.76 | -0.09 0.00 -0.10 | 0.00 0.01 | -1.72 -1.71", "O10 | -2.33 2.42 -1.72 | 0.00 -0.04 0.01 | 0.00 0.00 | -1.73 -1.72", "O11 | -2.35 -2.93 2.63 | 0.00 0.04 -0.01 | 0.00 0.00 | -1.73 -1.72"]}, "curves_in_HSE06": {"columns": "x | Q in u½Å | the cell's energy in eV above its own minimum, of Ge_Al–O_i(+1) | of Ge_Al–O_i(0). Brackets mark a point that the curve leaves out, as one charge's electrons are changing their state there or before it, and a dash one that wasn't obtained.", "points": ["-0.80 | -2.15 | 2.585 | (6.079)", "-0.59 | -1.59 | 1.403 | (4.836)", "-0.39 | -1.06 | 0.612 | (3.975)", "-0.21 | -0.56 | 0.162 | (3.450)", "0.00 | 0.00 | 0.000 | (3.196)", "0.25 | 0.67 | 0.212 | 2.404", "0.50 | 1.35 | 0.790 | 1.031", "0.75 | 2.02 | 1.646 | 0.246", "1.00 | 2.69 | 2.688 | 0.000", "1.19 | 3.19 | 3.529 | 0.125", "1.41 | 3.79 | 4.555 | 0.581", "1.65 | 4.44 | (5.635) | 1.373", "1.92 | 5.16 | (6.869) | 2.543"]}, "host_crystal": {"primitive_cell_Å": ["-4.7596 0.0000 0.0000", "2.3798 -4.1219 0.0000", "-2.3798 1.3740 4.3321"], "supercell_matrix": [[-2, -3, -1], [0, 2, -1], [3, 0, -1]], "nearest_image_Å": 12.7, "means_over_directions_in_r²SCAN": {"optical_permittivity": 3.1, "static_permittivity": 10.1, "mean_longitudinal_optical_phonon_meV": 108}, "masses_of_one_band_and_valley_in_HSE06": {"electron": {"density_of_states": 0.38, "harmonic_mean": 0.38}, "hole": {"density_of_states": 2.1, "harmonic_mean": 0.9}}}, "notes_on_the_results": {"notes_with_values_in_HSE06_unless_they_name_another_method": ["This Ge_Al–O_i(+1) lies 0.04 eV above the lowest that was found at that charge, which is no longer the defect as it's named. The level between the two charges' lowest states is at 4.15 eV from the valence band's edge.", "At the other charge's structure Ge_Al–O_i(+1) has a lower electronic state than the one whose values are given: by 0.08 eV in DD-r²SCAN (net spin 0 μB).", "Ge_Al–O_i(0) is never the lowest charge (a negative U), by at least 0.37 eV: +1 and -1 are equal at 3.73 eV from the valence band's edge.", "In the search for starts this pair at +1 lay above its separated parts at every Fermi level, so there it isn't bound, and would last only while they can't move.", "In HSE06, DD-r²SCAN, HISS and r²SCAN the carrier changes its orbital on the defect between the minima. The curves keep to one orbital, so barriers beyond that change are less sure."]}, "run_times": ["HSE06 relaxation and search for lower electronic states in our DFT code, 3 runs (191 atoms): 21 to 25 s each on one H100.", "HSE06 in our DFT code: both charges' relaxations, the points of both curves, and the searches for lower electronic states (191 atoms): 156 s on one H100.", "HSE06 relaxation of the perfect supercell, and band edges in the primitive cell, in our DFT code (190 atoms): 22 s on one H200.", "HSE06 electron–phonon couplings with the band edges in our DFT code (191 atoms): 110 s on one H100.", "DD-r²SCAN in our DFT code: both charges' relaxations, the points of both curves, and the searches for lower electronic states (191 atoms): 288 s on one H100.", "DD-r²SCAN relaxation of the perfect supercell, and band edges in the primitive cell, in our DFT code (190 atoms): 14 s on one H200.", "HISS in our DFT code: both charges' relaxations, the points of both curves, and the searches for lower electronic states (191 atoms): 238 s on one H100.", "HISS relaxation of the perfect supercell, and band edges in the primitive cell, in our DFT code (190 atoms): 28 s on one H200.", "r²SCAN in our DFT code: both charges' relaxations, the points of both curves, and the searches for lower electronic states (191 atoms): 660 s on 32 vCPUs (Intel Xeon 6975P-C).", "r²SCAN relaxation of the perfect supercell, and band edges in the primitive cell, in our DFT code (190 atoms): 12 s on 32 vCPUs (AMD EPYC)."]}